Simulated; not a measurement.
{"formula": "TlTe", "space_group": "I4/mcm", "property": "optical response and colour of a metal", "method": {"name": "r²SCAN+rVV10", "program": "dft", "known_error": "In our tests on 21 metals, its reflectance near 633 nm missed the measured one by 4 percentage points in the median, but by 19 to 28 in copper, TiN and AuAl₂, and in an earlier test by 38 in VN."}, "notes": ["The spectrum is that of independent particles, without local fields or spin–orbit coupling. The free electrons' damping isn't calculated, but taken as 0.1 eV. The transitions between bands are smeared by 0.1 eV, and their lifetimes, which would smooth peaks and dips, are left out.", "A reflectance is a flat surface's at normal incidence, and the colour is that of its mirror reflection in daylight. They and ε are means over polarisations. The film is free-standing and has that mean ε, and the sunlight is AM1.5G. The sphere is far smaller than the wavelength, and a value for a range is a mean over photon energy.", "The lowest plasmon is taken as the first energy at which ε₁ rises through zero with an ε₂ under 2, or under 5 if that zero is sharp. The strongest peak of energy loss can lie far higher. Over 8 eV ε₁ often grazes zero, so the plasmon can be many eV wide, and another zero could have counted. Its energy hasn't been tested against measurement."], "values": {"unscreened_plasma_energy_of_free_electrons_eV": 2.43, "least_unscreened_plasma_energy_over_polarisations_eV": 1.27, "polarisation_of_plasmon_and_onset": "along c", "lowest_plasmon_eV": 12.12, "interband_onset_eV": null, "reflectance_percent": {"450 nm": 51, "550 nm": 48, "633 nm": 48, "650 nm": 48}, "permittivity_at_633_nm": {"ε1": 6.9, "ε2": 21}, "interband_ε2": {"0.5 eV": 23, "0.75 eV": 16, "1 eV": 7.9, "1.25 eV": 11, "1.5 eV": 19, "2 eV": 20, "3 eV": 15, "5 eV": 7.2}, "colour_CIELAB": {"L*": 75, "a*": 0, "b*": -2, "C*": 2}, "sunlight_absorbed_by_an_opaque_piece_percent": 49, "daylight_through_a_10_nm_film_percent": 23, "width_of_hyperbolic_range_eV": 0.37, "absorption_of_a_small_sphere_in_water_um2_per_um3": {"400 to 700 nm": 13, "700 to 1350 nm": 4.7}, "mean_interband_ε2_from_800_to_2500_nm": 14}, "structure": {"cell": {"a": 13, "c": 6.171}, "sites": [["Tl", "16k", 0.0801, 0.2297, 0], ["Te", "4a", 0, 0, 0.25], ["Te", "4d", 0, 0.5, 0], ["Te", "8h", 0.1638, 0.6638, 0]], "relaxed_in": "r²SCAN+rVV10", "starting_structure": "a measured one from the Crystallography Open Database"}, "ground_state": {"method": "r²SCAN+rVV10", "program": "dft", "energy_above_hull_meV_per_atom": 0, "magnetic_order": "none"}, "notes_on_the_results": {"notes": ["The free electrons' plasma energy is 2.43 eV (1.3 across c and 3.8 along c). The plasmon is given for light polarised along c, where the crystal conducts best. That polarisation's ε₁ first rises through zero at 1.71 eV, but with an ε₂ of 9.6 that is too damped to count as a plasmon. The lowest zero that is sharp, or has little loss, is the plasmon at 12.12 eV.", "Up to 8 eV, the mean ε₂ of the transitions between bands has a local peak of 25 at 1.8 eV. For light polarised along c, the ε₂ of the transitions between bands is already over 1 at 0.3 eV, the lowest energy that is looked at, so no onset is given. A clear window, in which it stays under 1 just above the plasmon, is looked for only where the plasmon lies under 5 eV.", "At 633 nm, by axis, ε is 8.3 + 27i across c and 4.1 + 8.6i along c. Depending on the polarisation, it reflects 55% across c and 34% along c, a contrast of 21 points.", "The absorption of a small sphere of it in water has no strong, clear peak between 0.5 and 5 eV, but rises to 73 μm² per μm³ by 5 eV. The sphere's plasmon needs ε₁ near −3.5 and a small ε₂.", "From 0.69 eV to 1.06 eV the crystal is hyperbolic: ε₁ is negative for one polarisation and positive for another, and in both larger in size than ε₂. The loss matters least at 0.88 eV, where ε is 19 + 5.9i across c and −27 + 21i along c. Its lower end is set by the negative ε₁, and just beyond it ε is −44 + 44i along c. Its upper end is set by the negative ε₁, and just beyond it ε is −12 + 13i along c."]}, "run_times": {"this_property": ["r²SCAN+rVV10 single point with independent-particle optics (16 atoms, 160 k-points, 80-point k-mesh for the optics, 257 bands, k·p interpolation between the k-points): 94 s on 16 vCPUs (AMD EPYC)."]}}